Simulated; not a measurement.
{"material": "Co(0001) on SnO₂(100) (rutile structure)", "family": "metal films on oxides and halides", "design": {"metal": "Co(0001)", "substrate": "SnO2(100)"}, "interface": "Co(0001) on SnO₂(100) (rutile structure)", "metal_structure": "hcp", "model": "A clean film on a clean face, at 0 K. It is strained to a common cell with at least six of its atoms to a layer, and never to a smaller one or a multiple of that, even where the two lattices match, so it usually meets the face at many different sites. The work of adhesion is the work to part them, or twice the metal's surface energy if that is less. The contact angle follows from it by the Young–Dupré equation.", "method": "r²SCAN+rVV10 with PAW at 450 eV, in the DFT code. The learned potential PET-MAD searched for the face's reconstruction and the film's placing, and DFT relaxed the lowest that it found, with the ceramic's lower half held and the film's outer layers rigid. There is no dipole correction. Each material's crystal and surface energy, and an insulator's band edges, were calculated once beforehand, and aren't among this design's timed runs.", "check_against_measurements": {"summary": "The work of adhesion was compared with published wetting, mostly read at second hand (Harding 1970, Ogino 1973, Li 1992, Gladkikh 2015, and others). Nearly all is of liquid drops, whose works were divided by 0.78, the median ratio of the liquids' measured tensions to the calculated surface energies. On 46 pairs, changes were 0.73 J/m² off, against 0.84 for predicting none, but changes of substrate alone were no better than predicting none, and Fe, Co and Ni on silica came out about 1 J/m² too low. So the least change is supported only for a change of metal. A single contact angle, fitted to all pairs, does better, at 0.60. Pairs that reacted in the laboratory were left out, though some are allowed here, such as Ti on MgO. The angle was not scored, and the height and the barrier are unchecked. Three pairs that were found later, on Y₂O₃ and BaTiO₃, were missed by 0.4 to 0.6 J/m², and leave those figures nearly as they are. Only 16 of the listed crystals were compared, so the rest are unchecked, as are films of Sb, Bi and compounds.", "properties": {"work of adhesion": {"bar": "missed, with an error in a change of 0.73 J/m² where at most 0.45 was allowed, and 73% of signs right where 80% were needed", "least_change_taken_as_resolved": "0.8 J/m²"}}, "failed": {"a work of adhesion's change between two substrates": "an error in a change of 0.68 J/m², against a bar of 0.45 and 0.60 for predicting no change"}}, "warnings": ["A barrier below about 1 eV may be no barrier at all, since r²SCAN's Fermi level stops near its own conduction edge, which lies up to 0.8 eV below HSE06's.", "The pair was screened for reactions by a potential with no spin, which can miss this metal's."], "caution": "Some of these results are doubtful; see the notes after them.", "work_of_adhesion_J_per_m2": 1.92, "work_to_part_J_per_m2": 1.92, "work_to_part_before_sides_relax_J_per_m2": 5.8, "work_to_part_by_PET_MAD_J_per_m2": 2.38, "given_back_as_sides_relax_J_per_m2": {"film": 0.12, "ceramic": 3.77}, "contact_angle_degrees": 104, "metal_surface_energy_J_per_m2": 2.55, "ceramic_surface_energy_mean_of_both_faces_J_per_m2": 1.69, "first_layer_above_highest_ceramic_atom_angstrom": 1.31, "first_layer_to_nearest_ceramic_atom": {"Co–O": {"least_angstrom": 1.88, "mean_angstrom": 2.11, "film_atoms": 12, "film_atoms_near_the_least": 10, "near_means_within_angstrom": 0.35}, "Co–Sn": {"least_angstrom": 2.56, "mean_angstrom": 2.98, "film_atoms": 12, "film_atoms_near_the_least": 6, "near_means_within_angstrom": 0.35}}, "in_the_top_angstrom_of_a_cell_of_the_bare_face": "1 O", "area_angstrom2": 60.7, "film_principal_strains": [-0.0013, -0.0372], "angle_as_laid_between_film_shortest_in_plane_bond_and_face_shortest_repeat_degrees": 29.1, "k_mesh": [5, 2, 1], "electron_barrier_with_HSE06_edges_eV": -0.28, "ceramic_HSE06_gap_on_its_mesh_eV": 2.92, "barrier_range_over_the_middle_atoms_eV": 0.19, "barrier_definition": "The bulk's HSE06 conduction edge, lined up on the electrostatic potential at the slab's middle atoms, less the slab's r²SCAN+rVV10 Fermi level. The range is the span of those atoms' line-ups. That span is between single sites of a thin, relaxed slab, and isn't the mean's error. In 173 test designs the innermost atoms alone moved the mean by at most about 0.25 eV.", "bulk_HSE06_and_r2SCAN_edges_seconds_on_16_CPUs": 33, "structure_relaxed_by_PET_MAD": {"cell_angstrom": [[-4.746, 0.0, 0.0], [0.0, -12.79, 0.0], [0.0, 0.0, 27.509]], "elements": ["O", "O", "O", "O", "Sn", "Sn", "Sn", "Sn", "O", "O", "O", "O", "O", "O", "O", "O", "Sn", "Sn", "Sn", "Sn", "O", "O", "O", "O", "O", "O", "O", "O", "Sn", "Sn", "Sn", "Sn", "O", "O", "O", "O", "O", "O", "O", "O", "Sn", "Sn", "Sn", "Sn", "O", "O", "O", "O", "Co", "Co", "Co", "Co", "Co", "Co", "Co", "Co", "Co", "Co", "Co", "Co", "Co", "Co", "Co", "Co", "Co", "Co", "Co", "Co", "Co", "Co", "Co", "Co", "Co", "Co", "Co", "Co", "Co", "Co", "Co", "Co", "Co", "Co", "Co", "Co", "Co", "Co", "Co", "Co", "Co", "Co", "Co", "Co", "Co", "Co", "Co", "Co"], "positions_angstrom": [[-4.074, -7.993, 5.5], [-4.074, -4.796, 5.5], [-4.074, -1.598, 5.5], [-4.074, -11.191, 5.5], [-4.683, -9.592, 6.531], [-4.683, -6.394, 6.531], [-4.683, -3.197, 6.531], [-4.683, -12.789, 6.531], [-1.045, -7.993, 7.392], [-1.045, -4.796, 7.392], [-1.045, -1.598, 7.392], [-1.045, -11.191, 7.392], [-3.343, -9.592, 8.046], [-3.343, -6.395, 8.046], [-3.343, -3.197, 8.046], [-3.343, 0.0, 8.046], [-2.374, -7.994, 8.936], [-2.374, -4.796, 8.936], [-2.374, -1.599, 8.936], [-2.374, -11.191, 8.936], [-1.451, -9.592, 9.857], [-1.451, -6.395, 9.857], [-1.451, -3.197, 9.857], [-1.451, 0.0, 9.857], [-3.823, -8.01, 10.418], [-3.825, -4.789, 10.402], [-3.834, -1.598, 10.4], [-3.817, -11.177, 10.432], [-0.018, -9.591, 11.328], [0.001, -6.398, 11.289], [0.006, -3.194, 11.301], [0.002, 0.001, 11.308], [-0.895, -7.97, 12.304], [-0.84, -4.793, 12.314], [-0.819, -1.607, 12.367], [-0.895, -11.209, 12.305], [-3.284, -9.583, 12.805], [-3.191, -6.387, 12.647], [-3.164, -3.179, 12.686], [-3.174, -0.019, 12.67], [-2.401, -7.976, 13.707], [-2.4, -4.8, 13.653], [-2.392, -1.596, 13.711], [-2.402, -11.191, 13.702], [-1.214, -9.578, 14.576], [-0.106, -6.665, 14.899], [-0.021, -3.766, 14.89], [-0.102, 0.402, 14.895], [1.141, -3.084, 16.091], [-1.241, -3.08, 16.033], [-0.032, -5.218, 16.009], [1.184, -7.399, 15.935], [-2.412, -5.221, 16.105], [-1.221, -7.33, 16.137], [-0.043, -9.51, 16.057], [1.191, -11.627, 15.922], [-2.383, -9.515, 16.135], [-1.219, -11.7, 16.138], [-0.025, -13.741, 16.073], [-2.404, -13.814, 16.12], [-0.038, -2.381, 18.057], [-2.409, -2.377, 18.055], [-1.221, -4.502, 18.05], [-0.031, -6.634, 18.081], [1.15, -4.506, 18.056], [-2.424, -6.637, 18.031], [-1.217, -8.758, 18.074], [-0.038, -10.886, 18.039], [1.144, -8.772, 17.989], [-2.432, -10.902, 18.038], [-1.228, -13.041, 18.082], [1.145, -13.032, 18.041], [1.149, -3.096, 20.005], [-1.224, -3.096, 20.005], [-0.037, -5.228, 20.005], [1.149, -7.36, 20.005], [-2.41, -5.228, 20.005], [-1.224, -7.36, 20.005], [-0.037, -9.491, 20.005], [1.149, -11.623, 20.005], [-2.41, -9.491, 20.005], [-1.224, -11.623, 20.005], [-0.037, -13.755, 20.005], [-2.41, -13.755, 20.005], [-0.037, -2.386, 22.009], [-2.41, -2.386, 22.009], [-1.224, -4.518, 22.009], [-0.037, -6.649, 22.009], [1.149, -4.518, 22.009], [-2.41, -6.649, 22.009], [-1.224, -8.781, 22.009], [-0.037, -10.912, 22.009], [1.149, -8.781, 22.009], [-2.41, -10.912, 22.009], [-1.224, -13.044, 22.009], [1.149, -13.044, 22.009]]}, "structure_relaxed_by_DFT": {"cell_angstrom": [[-4.746, 0.0, 0.0], [0.0, -12.79, 0.0], [0.0, 0.0, 27.509]], "elements": ["O", "O", "O", "O", "Sn", "Sn", "Sn", "Sn", "O", "O", "O", "O", "O", "O", "O", "O", "Sn", "Sn", "Sn", "Sn", "O", "O", "O", "O", "O", "O", "O", "O", "Sn", "Sn", "Sn", "Sn", "O", "O", "O", "O", "O", "O", "O", "O", "Sn", "Sn", "Sn", "Sn", "O", "O", "O", "O", "Co", "Co", "Co", "Co", "Co", "Co", "Co", "Co", "Co", "Co", "Co", "Co", "Co", "Co", "Co", "Co", "Co", "Co", "Co", "Co", "Co", "Co", "Co", "Co", "Co", "Co", "Co", "Co", "Co", "Co", "Co", "Co", "Co", "Co", "Co", "Co", "Co", "Co", "Co", "Co", "Co", "Co", "Co", "Co", "Co", "Co", "Co", "Co"], "positions_angstrom": [[-4.074, -7.993, 5.5], [-4.074, -4.796, 5.5], [-4.074, -1.598, 5.5], [-4.074, -11.191, 5.5], [-4.683, -9.592, 6.531], [-4.683, -6.394, 6.531], [-4.683, -3.197, 6.531], [-4.683, -12.789, 6.531], [-1.045, -7.993, 7.392], [-1.045, -4.796, 7.392], [-1.045, -1.598, 7.392], [-1.045, -11.191, 7.392], [-3.343, -9.592, 8.046], [-3.343, -6.395, 8.046], [-3.343, -3.197, 8.046], [-3.343, 0.0, 8.046], [-2.374, -7.994, 8.936], [-2.374, -4.796, 8.936], [-2.374, -1.599, 8.936], [-2.374, -11.191, 8.936], [-1.451, -9.592, 9.857], [-1.451, -6.395, 9.857], [-1.451, -3.197, 9.857], [-1.451, 0.0, 9.857], [-3.831, -8.005, 10.377], [-3.84, -4.787, 10.36], [-3.846, -1.597, 10.367], [-3.828, -11.175, 10.387], [0.0, -9.583, 11.325], [0.01, -6.394, 11.291], [0.013, -3.197, 11.308], [0.017, 0.009, 11.306], [-0.909, -7.969, 12.24], [-0.845, -4.794, 12.283], [-0.798, -1.596, 12.355], [-0.893, -11.196, 12.258], [-3.275, -9.575, 12.784], [-3.166, -6.381, 12.613], [-3.127, -3.179, 12.634], [-3.146, 0.01, 12.632], [-2.368, -7.962, 13.698], [-2.397, -4.795, 13.67], [-2.401, -1.578, 13.672], [-2.347, -11.164, 13.713], [-1.2, -9.523, 14.522], [-0.226, -6.769, 14.802], [-0.108, -3.679, 14.788], [-0.214, 0.416, 14.82], [1.078, -3.104, 16.15], [-1.289, -3.111, 16.146], [-0.073, -5.236, 15.975], [1.134, -7.399, 15.994], [-2.472, -5.247, 16.215], [-1.292, -7.356, 16.238], [-0.057, -9.539, 16.082], [1.117, -11.638, 15.984], [-2.442, -9.536, 16.227], [-1.305, -11.71, 16.222], [-0.052, -13.744, 16.107], [-2.454, -13.869, 16.18], [-0.091, -2.352, 18.129], [-2.464, -2.362, 18.211], [-1.26, -4.498, 18.117], [-0.062, -6.6, 18.114], [1.107, -4.485, 18.125], [-2.46, -6.63, 18.168], [-1.251, -8.765, 18.159], [-0.072, -10.878, 18.096], [1.1, -8.728, 18.108], [-2.472, -10.895, 18.178], [-1.267, -13.029, 18.155], [1.11, -13.005, 18.097], [1.11, -3.114, 20.21], [-1.263, -3.114, 20.21], [-0.077, -5.246, 20.21], [1.11, -7.377, 20.21], [-2.45, -5.246, 20.21], [-1.263, -7.377, 20.21], [-0.077, -9.509, 20.21], [1.11, -11.641, 20.21], [-2.45, -9.509, 20.21], [-1.263, -11.641, 20.21], [-0.077, -13.772, 20.21], [-2.45, -13.772, 20.21], [-0.077, -2.404, 22.214], [-2.45, -2.404, 22.214], [-1.263, -4.535, 22.214], [-0.077, -6.667, 22.214], [1.11, -4.535, 22.214], [-2.45, -6.667, 22.214], [-1.263, -8.798, 22.214], [-0.077, -10.93, 22.214], [1.11, -8.798, 22.214], [-2.45, -10.93, 22.214], [-1.263, -13.062, 22.214], [1.11, -13.062, 22.214]]}, "notes_on_the_results": {"known_limit": "The size of a negative barrier is unsure. Such a value says only that this method finds no barrier, with r²SCAN+rVV10's Fermi level above even HSE06's bulk conduction edge. Electrons can then enter the ceramic and bend its bands over 1 to 3 nm, so the value depends on the depth at which it's read, which here is the middle of a thin slab. On TiO₂ and titanates, and less so on NaTaO₃ and WO₃, a negative value may come more from the line-up than from bending, as it depends on which atoms place the edge. Which atoms place the edge correctly wasn't established.", "warnings": ["This interface has reacted: the film has pulled 3 O out of place, breaking each one's shortest bond to the ceramic. So these works are not those of an intact interface.", "Relaxed from where they part, the two sides would give 2.88 J/m². The work to part is less, since a side lies lower when it's relaxed as it was first made."]}, "run_times": ["search of a film's placings with PET-MAD (96 atoms): 188 s on 16 vCPUs (AMD EPYC).", "r²SCAN+rVV10 relaxation of a slab, 6 runs (48 to 96 atoms): 36 to 556 s each on 16 vCPUs (AMD EPYC, Intel Xeon).", "r²SCAN+rVV10 levels of a slab (96 atoms): 155 s on 16 vCPUs (AMD EPYC)."]}